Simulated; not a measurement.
{"formula": "Ba2AuSe", "space_group": "Pmmn", "property": "band gap", "method": {"name": "HSE06, without phonons or spin–orbit coupling", "program": "dft", "known_error": "In our tests HSE06 closed several narrow gaps, of up to 0.3 eV, and an optical one of 0.75 eV. A zero can also be false where the real crystal has a lower symmetry."}, "notes": ["The calculation keeps the crystal's symmetry, so it could miss a gap that needs orbitals or charges to order, or atoms to pair."], "values": {"band_gap_eV": 0.0, "band_gap_with_spin_orbit_eV": null}, "structure": {"origin_choice": 2, "cell": {"a": 4.603, "b": 6.621, "c": 9.485}, "sites": [["Ba", "2a", 0.25, 0.25, 0.1277], ["Ba", "2a", 0.25, 0.25, 0.6357], ["Au", "2b", 0.25, 0.75, 0.617], ["Se", "2b", 0.25, 0.75, 0.115]], "relaxed_in": "r²SCAN+rVV10", "starting_structure": "a calculated one from the Open Quantum Materials Database"}, "ground_state": {"method": "r²SCAN+rVV10", "program": "dft", "energy_above_hull_meV_per_atom": 100, "band_gap_eV": 0.0, "band_gap_with_spin_orbit_eV": 0.0, "magnetic_order": "none"}, "notes_on_the_results": {"notes": ["HSE06 with spin–orbit coupling wasn't run, since so plain a metal would have no gap with it either.", "The remaining notes are on the crystal's structure and ground state.", "The crystal's relaxation began in space group Pmn2_1 with 8 atoms in the primitive cell, and ended within 0.03 Å of the higher symmetry of space group Pmmn."]}, "run_times": {"this_property": ["HSE06 single point with band energies (8 atoms, 72 k-points, bands at 9 k-points): 52 s on 16 vCPUs (Intel Xeon)."]}}